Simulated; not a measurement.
{"formula": "TiRuRhAl", "space_group": "F-43m", "property": "infrared spectrum", "method": {"name": "r²SCAN, from the harmonic vibrations at Γ and the Born charges", "program": "dft", "known_error": "In our tests of r²SCAN on 200 measured infrared and Raman lines of 41 crystals, half of the frequencies were within 1.6% and nine in ten within 7%, soft ones worst, but no intensity was compared with a measurement."}, "notes": ["By symmetry, the optical modes are 3T2, seen in both Raman and infrared spectra.", "The lines are at their harmonic, transverse frequencies. Stability away from Γ wasn't calculated. Intensities are areas, averaged over directions and for a mole of the formula as it's written. A relative one has the largest as 100. Only the main shares of the kinetic energy are given.", "The remaining notes are on the crystal's structure and ground state.", "In an intermetallic compound, boride, carbide or silicide of a transition metal, the gap in r²SCAN can be too wide as well as too narrow."], "caution": "Some of these results are doubtful; see the notes after them.", "structure": {"cell": {"a": 6.048}, "sites": [["Ti", "4a", 0, 0, 0], ["Ru", "4c", 0.25, 0.25, 0.25], ["Rh", "4d", 0.75, 0.75, 0.75], ["Al", "4b", 0.5, 0.5, 0.5]], "relaxed_in": "r²SCAN", "starting_structure": "a calculated one from the Alexandria database"}, "values": {"infrared_active_lines": 3, "strongest_line_cm-1": null}, "ground_state": {"method": "r²SCAN", "program": "dft", "energy_above_hull_meV_per_atom": 0, "magnetic_order": "none"}, "notes_on_the_results": {"notes": ["In r²SCAN the gap is only 0.08 eV, under our limit of 0.1 eV, below which the response to a field may not be converged. So the spectrum's numbers are only as calculated, and none but the number of lines counts as a value.", "The Born charges, as means over directions and each element's atoms, are 6.06 for Ti, −4.70 for Ru, −4.38 for Rh and 3.02 for Al. A flat surface's strongest phonon polariton, at which the permittivity is −1, lies at 288 cm⁻¹.", "The highest longitudinal wave lies at 331 cm⁻¹."]}, "run_times": {"this_property": ["r²SCAN DFPT Γ-point phonons, permittivity and Born charges with their ground state (4 atoms, 9×9×9 k-mesh, 33×33×33 k-mesh for the density and further k-points of its own for the field's response): 2.1 min on 4 vCPUs (AMD EPYC)."]}}